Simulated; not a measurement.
{"formula": "Ag5I4Cl", "space_group": "R3m", "property": "orbital make-up of the electronic states", "method": {"name": "r²SCAN+rVV10, with Löwdin's projections of the states", "program": "our DFT code", "known_error": "In our tests on 61 crystals, our DFT code and VASP agreed within 0.05 eV on a centre and 1 point on a share nine times in ten, but another choice of orbitals often changes a share by 10 to 60% of itself, and typically moves a centre by 0.1 eV, or by 0.3 for an early metal's d and 0.7 for a metal's p."}, "notes": ["Our DFT code projects the states on free atoms' orbitals, made orthogonal by Löwdin's method, and our own script averages over energy, so counts and shares are approximate.", "A shell's centre is the mean energy of the middle 80% of its filled states, over all its element's atoms, and its marks are the means around their 10% and 90% points. Its count includes its share of the bonds, so a formally empty shell has one too.", "Energies are from the valence-band top, and states are counted down to −12 eV, or −17 for I 5p and Cl 3p. A shell may have gaps between its marks, so its centre is a mean and needn't be a level. Weight in a distant band can pull a mark far out, and the centre too.", "The shares of the highest filled and the lowest empty state are means over any states that are degenerate with them. Those within 0.3 eV can differ, since a flatter band nearby can outweigh that state.", "These states are calculated without spin–orbit coupling, which would split I 5p.", "The remaining notes are on the crystal's structure and ground state.", "r²SCAN+rVV10 puts Cu's and Ag's filled d levels too high, so such a compound's gap is typically 1 to 2 eV too narrow, and can close.", "With spin–orbit coupling a gap in r²SCAN+rVV10 is usually too narrow, so it needn't be nearer the real one than the gap without."], "caution": "Some of these results are doubtful; see the notes after them.", "values": {"filled_shells": {"Ag 4d": {"electrons_per_atom": 9.9, "centre_eV": -3.06, "lower_mark_eV": -4.3, "upper_mark_eV": -1.5}, "I 5p": {"electrons_per_atom": 5.5, "centre_eV": -2.71, "lower_mark_eV": -4.4, "upper_mark_eV": -0.7}, "Cl 3p": {"electrons_per_atom": 5.6, "centre_eV": -3.73, "lower_mark_eV": -4.7, "upper_mark_eV": -1.4}}, "shares_within_0.3_eV_of_the_valence_band_top_percent": {"I 5p": 65, "Ag 4d": 32, "Cl 3p": 2, "the rest": 2}, "shares_within_0.3_eV_of_the_conduction_band_bottom_percent": {"I 5p": 7, "Cl 3p": 1, "Ag 4d": 1, "the rest": 91}, "shares_of_the_highest_filled_state_percent": {"I 5p": 68, "Ag 4d": 31, "Cl 3p": 1}, "shares_of_the_lowest_empty_state_percent": {"I 5p": 2, "the rest": 98}}, "structure": {"cell": {"a": 4.538, "c": 55.105}, "sites": [["Ag", "3a", 0, 0, 0], ["Ag", "3a", 0, 0, 0.1942], ["Ag", "3a", 0, 0, 0.402], ["Ag", "3a", 0, 0, 0.5971], ["Ag", "3a", 0, 0, 0.7907], ["I", "3a", 0, 0, 0.051], ["I", "3a", 0, 0, 0.2451], ["I", "3a", 0, 0, 0.6481], ["I", "3a", 0, 0, 0.8422], ["Cl", "3a", 0, 0, 0.4487]], "relaxed_in": "r²SCAN+rVV10", "starting_structure": "a calculated one from the Alexandria database"}, "ground_state": {"method": "r²SCAN+rVV10", "program": "our DFT code", "energy_above_hull_meV_per_atom": 45, "magnetic_order": "none"}, "notes_on_the_results": {"notes": ["The rest of the states lies in shells that aren't named, such as most elements' outer s, or in no orbital, as between the atoms. At the conduction-band bottom it is so large that the named shells are a poor description. Most metals' empty p shells aren't projected on, so their neighbours' counts and shares take in part of that weight."]}, "run_times": {"this_property": ["Our DFT code, r²SCAN+rVV10 single point with density of states (10 atoms, 7×7×7 k-mesh, 14×14×14 k-mesh for the density of states): 68 s on 16 vCPUs (AMD EPYC)."]}}